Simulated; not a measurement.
{"film": "amorphous In–Ga–Zn oxide (In:Ga:Zn = 1:4:1)", "defect": "one added O", "series": "Added O atoms in amorphous In–Ga–Zn oxide (In:Ga:Zn = 1:4:1), from site to site", "method": "Plane-wave PAW DFT in our DFT code, at the one k-point (¼, ¼, ¼) and at the film's own fixed lattice. r²SCAN found the structures, with the middle of a smooth cutoff at 330 eV in the searches and then at 540 eV. HSE06, DD-PBE0 and HISS are single points at those structures, at 510 eV. DD-PBE0 has 1/ε∞ = 0.294 of exact exchange, by the film's calculated ε∞, and HISS is a double range-separated hybrid. An even number of electrons was relaxed without spin, and then tested for a lower magnetic state in r²SCAN, but in the hybrids only at a peroxide's saddles with a narrow gap. \"HSE06, relaxed\" is no single point, but has each structure converged again in HSE06. At each charge DFT relaxed starting structures about the site. Where a first round of those gave a form of the wanted sort, with an even number of electrons, a learned potential proposed more. The lowest form of that sort was taken, which needn't be the lowest in the cell. Where hops were searched, it then settled, step by step, into any lower minimum that it reaches with its charge kept, either over less than 0.2 eV or, if that minimum is no hop away, by a way no higher than its lowest hop. The film wasn't annealed about it. At −2 the added O is an oxide ion like the rest, and is taken to be the one that is left over when all O are matched to the perfect film's sites by the least movement. At 0 two O are bonded, as a peroxide. The first starts lay within about 3.5 Å of the chosen O, and were followed wherever they relaxed to. The charge −1, which has one hole within 4.2 Å of the added O, was searched from their forms. A single hole counts as trapped if two atoms have at least 0.45 of its spin in r²SCAN, by Hirshfeld's moments. r²SCAN tends to spread a hole, and to distort the film too little about it. It may find none where a hybrid would, and the hybrids' single points may bind one too weakly. That, or a missed form, would make the correlation energy U too low. So a hole was also relaxed in HSE06 directly, with the metals pushed back from one O near the defect, and the spin set there. It began from r²SCAN's lowest minimum, or from the form with no hole, and r²SCAN's starts may include its result. In \"HSE06, relaxed\", levels and comparisons between sites take the lower of the two forms, unless that hole went over 4.2 Å away. Where it's over 0.1 eV the lower, those comparisons leave out the other methods' values that involve this charge, as a film's means always do. They leave out those values in every method where HSE06's hole didn't stay at the defect, and r²SCAN's lies over 0.2 eV above one that spread or went elsewhere. A formation energy has the Fermi level at the same method's conduction edge, counts O from ½O₂ at rest, and has Kumagai and Oba's correction for a charge's images. A level (q/q′) is the Fermi level at which those charges' lowest forms tie. Unless they say otherwise, levels are counted from the same method's conduction edge in the perfect cell, with its atoms at rest, so a positive one is in the band. The valence edge is that cell's highest filled level, and a level under it means that the holes would rather be in the band. Two charges' forms may lie at different places, and what is calculated from both then includes the energy of that move. The edges are from a 2×2×2 mesh through Γ. Electrons that spread over more than a quarter of the atoms are the band's, and give no value. Atoms' charges and spins, lengths and harmonic wavenumbers are r²SCAN's, the last with all but the defect's own atoms held. A free energy adds the ideal gases, those atoms' modes and an O₂'s spin states, less the chosen O's three modes for each O of the film that those atoms include or replace, and no other change in the film's vibrations or edges. To see whether the glass itself had relaxed, each of r²SCAN's forms was undone and relaxed, which can miss a gain. A form one hop away wasn't, and may include one. It's the end of a hop that was recorded, and others may end lower. In, Ga and Zn count as bonded to O, F or N within 2.65, 2.35 and 2.5 Å, and to Cl within 0.35 more. Two anions are bonded within 2.1 Å, or 2.3 with Cl. A metal's count of O leaves out an added O₂. Its bond to O is broken or made if it passes that length by 0.15 Å on both sides. Coordinates are in Å from the middle of the defect's anions, or from the O that has most of a lone hole, as are a form's distances to the chosen site and to other forms. The film's change leaves out any atom that is added or taken out, with its bonds.", "film's_making": "The film is modelled by 8 cubic, periodic and stoichiometric cells of 174 atoms, with no surface and no hydrogen of their own. A learned potential cooled each from a melt, at 10 K/ps from 1,900 to 700 K, at no pressure. r²SCAN relaxed the cells to zero pressure, though a cube keeps a shear stress of about 1 GPa, and aged them: it put a vacancy (neutral, and +2) or a proton at each O, or a hydride beside each metal atom, relaxed, undid that and relaxed again, and kept any form that was over 0.04 eV lower with no O–O or metal–metal bond. A wider search can still find lower ones. A sputtered or ALD film isn't made so, and its structure may differ.", "known_errors": "At 30 sites of ten such defects in three compositions, r²SCAN's search was repeated with up to twice the starts and other random shakes. Of their 55 forms, 51 kept their energy within 0.05 eV. The other four differed by 0.3 to 0.5 eV (20 to 35% of r²SCAN's mean gap), two each way, so a search can miss a lower form. In cells four times as large, relaxed again in r²SCAN at the lower cutoff and with no new search, 55 formation energies moved by 0.13 eV, and 39 levels by 0.12 (root mean squares; both about 9% of that gap). Those of charged added O, of two holes and of two trapped electrons moved by up to 0.5. At the same structures, 16 r²SCAN levels differed in VASP by 0.04 eV, and 47 formation energies by 0.08 (root mean squares; 3 and 6% of that gap). From each method's conduction edge, 27 two-electron levels of added O, and of N, F or Cl in an O's place, lay on average 0.60 eV higher in r²SCAN than in the RPA with G₀W₀'s edge, and 0.42 higher in HSE06 (20 and 14% of G₀W₀'s gap). DD-PBE0's and HISS's differed from the RPA's by 2 and 4% of it (root mean squares).", "lab_check": "No energy or level of this defect in an amorphous film was compared with a measurement, so those and their trends with composition are unchecked. We found no sound measured energy of a peroxide of In, Ga or Zn. In crystals, the enthalpies of making Li₂O₂, SrO₂ and BaO₂ from their metals' oxides and O₂ were compared with measured ones, at 298 K and with r²SCAN's harmonic modes. HSE06's were too high by 0.29 eV for each added O (a root mean square; 49% of their size), which misses our bar of 0.2 eV, DD-PBE0's by 49%, HISS's by 41% and r²SCAN's by 27%. HSE06's changes between metals were off by 17% of the measured changes, within our bar of 50%. HSE06's gap of amorphous InGaZnO₄ is 21% under measured ones, and DD-PBE0's and HISS's are 8 to 9% over.", "cell": {"atoms": "In12 Ga48 Zn12 O102", "side_Å": 12.82, "film's_density_g/cm³": 5.53}, "site": "cell 2, site 112, an O that was chosen at random, apart from its cell's others", "cell's_gap_eV": {"r²SCAN": 1.83, "HSE06": 2.99, "DD-PBE0": 4.13, "HISS": 3.94, "HSE06, relaxed": 3.02}, "calculated_static_permittivity_in_the_correction": 11.9, "charges": [{"charge": "0", "starting_structures": "51", "it_is": "a peroxide ion", "bonds": ["O–O at 1.447 Å"], "its_anions": [{"atom": "O", "its_metals_(and_how_many_O_each_has)": "Ga at 1.89 Å (4 O), In at 2.11 Å (5 O)", "Bader_charge_e": -0.73}, {"atom": "O", "its_metals_(and_how_many_O_each_has)": "Ga at 1.94 Å (6 O), Zn at 2.10 Å (5 O)", "Bader_charge_e": -0.7}], "from_the_chosen_site_Å": 3.17, "film's_change": {"furthest_move": "O by 0.60 Å", "move_over_0.5_Å": "1 O", "bonds_broken": "1 Ga–O"}, "atoms_within_3.5_Å_xyz": "O 0.22 -0.69 0.05; O -0.22 0.69 -0.05; Ga 2.10 -0.84 0.01; Ga -1.49 1.30 1.28; In -0.79 -1.85 1.50; Zn 0.23 2.44 -1.14; Ga -1.96 0.18 -1.91; O -0.39 -0.70 -2.65; O 2.52 0.66 0.96; O -2.87 0.35 -0.19; O -1.71 -0.21 2.40; O -0.96 2.97 0.45; Ga -0.57 -2.45 -1.96; O -0.29 -3.19 -0.21; O -0.20 1.89 2.62; O 2.57 -0.99 -1.78; O -1.41 1.99 -2.20; O -2.40 -1.84 -1.30; O 1.71 1.87 -2.19", "its_own_atoms'_wavenumbers_cm⁻¹": [942, 613, 492, 382, 297, 198], "formation_energy_eV": {"r²SCAN": 0.94, "HSE06": 1.09, "DD-PBE0": 1.06, "HISS": 0.95, "HSE06, relaxed": 1.08}, "to_add_for_a_free_energy_eV": {"against": "0.2 bar of O₂"}}, {"charge": "−1", "starting_structures": "9, of which 1 trapped their charge on other atoms", "its_anions": [{"atom": "O", "its_metals_(and_how_many_O_each_has)": "Ga at 1.88 Å (5 O), Ga at 2.00 Å (6 O)", "Bader_charge_e": -0.98, "spin": 0.55}], "atoms_with_at_least_0.1_of_the_hole's_spin": [{"atom": "O", "its_metals_(and_how_many_O_each_has)": "Ga at 1.88 Å (5 O), Ga at 2.00 Å (6 O)", "Bader_charge_e": -0.98, "spin": 0.55, "is_the_defect's_own_atom": true}, {"atom": "O", "its_metals_(and_how_many_O_each_has)": "Zn at 1.99 Å (4 O), In at 2.07 Å (5 O), In at 2.17 Å (6 O)", "Bader_charge_e": -1.08, "spin": 0.38, "from_the_first_Å": 2.28, "is_the_defect's_own_atom": false}], "from_the_chosen_site_Å": 2.25, "film's_change": {"furthest_move": "O by 0.60 Å", "move_over_0.5_Å": "1 O", "bonds_broken": "1 Ga–O and 1 Zn–O"}, "atoms_within_3.5_Å_xyz": "O 0.00 0.00 0.00; Ga 1.52 0.56 -0.96; Ga -1.81 0.76 0.39; O 1.36 0.40 1.78; O 2.05 -1.54 -0.47; O -1.94 -0.67 1.64; O -1.61 1.85 -1.14; In -0.13 -0.76 2.62; O 1.08 2.49 -0.66; Zn 1.00 2.31 1.35; O -1.00 2.15 1.71; Ga 0.85 -2.88 0.08; O -2.80 -0.46 -1.11; O 1.45 0.35 -2.77; O -0.82 -3.03 -0.74; O 0.55 -2.70 1.86; O 3.28 0.74 -0.43; In 3.15 -0.66 1.17", "formation_energy_eV": {"r²SCAN": -0.26, "HSE06": -0.11, "DD-PBE0": -0.61, "HISS": -0.6, "HSE06, relaxed": -0.14}, "of_which_the_images'_correction_in_r²SCAN_eV": 0.12, "the_hole_as_it_relaxed_in_HSE06_directly,_with_that_method's_lengths_and_spins": {"its_anions": [{"atom": "O", "its_metals_(and_how_many_O_each_has)": "Ga at 1.88 Å (5 O), Ga at 2.02 Å (6 O)", "spin": 0.61}], "atoms_with_at_least_0.1_of_the_hole's_spin": [{"atom": "O", "its_metals_(and_how_many_O_each_has)": "Ga at 1.88 Å (5 O), Ga at 2.02 Å (6 O)", "spin": 0.61, "is_the_defect's_own_atom": true}, {"atom": "O", "its_metals_(and_how_many_O_each_has)": "Zn at 1.99 Å (4 O), In at 2.06 Å (5 O), In at 2.15 Å (6 O)", "spin": 0.35, "from_the_first_Å": 2.24, "is_the_defect's_own_atom": false}], "from_the_chosen_site_Å": 2.24, "from_the_other_charges'_forms_Å": {"0": 3.8, "−2": 0.2}, "film's_change": {"furthest_move": "O by 0.55 Å", "move_over_0.5_Å": "1 O", "bonds_broken": "1 Ga–O and 1 Zn–O"}, "formation_energy_eV": {"HSE06, relaxed": -0.14}}}, {"charge": "−2", "starting_structures": "39", "it_is": "an oxide ion", "its_anions": [{"atom": "O", "its_metals_(and_how_many_O_each_has)": "Ga at 1.86 Å (5 O), Ga at 1.91 Å (6 O), In at 2.40 Å (6 O)", "Bader_charge_e": -1.32}], "from_the_chosen_site_Å": 2.33, "film's_change": {"furthest_move": "O by 1.18 Å", "move_over_0.5_Å": "1 O", "bonds_broken": "1 Ga–O and 1 Zn–O", "bonds_made": "1 In–O, 1 Ga–O and 1 Zn–O"}, "atoms_within_3.5_Å_xyz": "O 0.00 0.00 0.00; Ga 1.43 0.50 -1.07; Ga -1.77 0.71 0.19; In -0.01 -0.62 2.31; O -1.96 -0.64 1.55; O 2.04 -1.54 -0.61; Zn 1.03 2.17 1.21; O 1.70 0.53 2.09; O -1.63 1.86 -1.31; O 1.06 2.49 -0.78; O -0.97 2.17 1.58; Ga 0.83 -2.87 -0.08; O -2.81 -0.46 -1.28; O 0.57 -2.65 1.69; O 1.39 0.35 -2.89; O -0.84 -3.02 -0.91; O 3.22 0.75 -0.57; In 3.16 -0.63 1.05", "its_own_atoms'_wavenumbers_cm⁻¹": [651, 418, 275], "highest_filled_Kohn–Sham_level,_where_it's_over_the_valence_edge_and_lies_at_the_defect,_from_the_conduction_edge_eV": {"HSE06": -2.41, "DD-PBE0": -3.54, "HISS": -3.36, "HSE06, relaxed": -2.42}, "formation_energy_eV": {"r²SCAN": -1.39, "HSE06": -1.54, "DD-PBE0": -2.53, "HISS": -2.48, "HSE06, relaxed": -1.61}, "of_which_the_images'_correction_in_r²SCAN_eV": 0.45, "to_add_for_a_free_energy_eV": {"against": "0.2 bar of O₂"}}], "between_the_charges'_forms_in_r²SCAN_Å": {"0 and −1": 3.9, "0 and −2": 4.0, "−1 and −2": 0.2}, "levels_from_the_conduction_edge_eV": {"(0/−2)": {"r²SCAN": -1.16, "HSE06": -1.32, "DD-PBE0": -1.79, "HISS": -1.71, "HSE06, relaxed": -1.34}, "(0/−1)": {"r²SCAN": -1.2, "HSE06": -1.2, "DD-PBE0": -1.67, "HISS": -1.55, "HSE06, relaxed": -1.22}, "(−1/−2)": {"r²SCAN": -1.13, "HSE06": -1.43, "DD-PBE0": -1.92, "HISS": -1.88, "HSE06, relaxed": -1.46}}, "those_levels_over_the_valence_edge_eV": {"(0/−2)": {"r²SCAN": 0.66, "HSE06": 1.67, "DD-PBE0": 2.34, "HISS": 2.23, "HSE06, relaxed": 1.67}, "(0/−1)": {"r²SCAN": 0.63, "HSE06": 1.78, "DD-PBE0": 2.46, "HISS": 2.39, "HSE06, relaxed": 1.8}, "(−1/−2)": {"r²SCAN": 0.69, "HSE06": 1.55, "DD-PBE0": 2.21, "HISS": 2.06, "HSE06, relaxed": 1.55}}, "correlation_energy_U,_the_second_electron's_level_less_the_first's_eV": {"r²SCAN": 0.06, "HSE06": -0.23, "DD-PBE0": -0.25, "HISS": -0.33, "HSE06, relaxed": -0.24}, "stablest_of_these_charges_at_the_conduction_edge,_before_any_hop": {"r²SCAN": "−2", "HSE06": "−2", "DD-PBE0": "−2", "HISS": "−2", "HSE06, relaxed": "−2"}, "those_methods_agree_on_it": true, "repeats": [{"method": "r²SCAN in VASP 6.6.1, with its usual PAW potentials (In_d, Ga_d, Zn and O), at 600 eV and at the same k-point and structures. Where a filled level lies within 0.5 eV of the conduction edge, the lower of a singlet and a triplet is taken. A charged cell's PBEsol start warns of BRMIX, as it begins from neutral atoms. The gases, the alignment, the gap and the edge are VASP's own, the last two from a run at Γ alone.", "cell's_gap_eV": 1.79, "formation_energy_by_charge_eV": {"0": 0.91, "−2": -1.45}, "level_(0/−2)_from_the_conduction_edge_eV": -1.18}], "note_on_the_runs": "A run of rough relaxations has up to four, with the time of all and the steps of the longest.", "run_times": ["rough r²SCAN relaxations of a search, in our DFT code, 36 runs (174 to 175 atoms): 185 to 1,530 s each on 4 vCPUs (AMD EPYC, Intel Xeon).", "relaxations with a learned potential, and not DFT, 2 runs (175 atoms): 5 to 6 s each on one shared H100.", "r²SCAN relaxation and single point, in our DFT code, 4 runs (174 to 175 atoms): 178 to 1,402 s each on 8 vCPUs (AMD EPYC, Intel Xeon).", "single points in HSE06, DD-PBE0, HISS, with the search for lower states, in our DFT code, 4 runs (174 to 175 atoms): 38 to 115 s each on one H100.", "HSE06 relaxation and single point, in our DFT code, 5 runs (174 to 175 atoms): 22 to 53 s each on one H100.", "r²SCAN force constants by finite differences, in our DFT code, 3 runs (174 to 175 atoms): 197 to 449 s each on 8 vCPUs (AMD EPYC, Intel Xeon).", "the molecule O₂ in each method, in our DFT code (2 atoms): 68 s on one H200.", "rough r²SCAN relaxations of a search, in our DFT code (174 atoms): 54 s on 8 vCPUs (AMD EPYC).", "single points in r²SCAN, HSE06, DD-PBE0, HISS, with the search for lower states, in our DFT code (174 atoms): 160 s on one H100.", "single points in HSE06, with the search for lower states, in our DFT code (174 atoms): 41 s on one H100."]}